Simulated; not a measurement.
{"step": "Sc(MeCp)3* → Sc(MeCp)2* + (MeCp)*", "covered_by": "Sc*, 21 in the cell, or 10.3 a nm²", "abbreviations": {"MeCp": "methylcyclopentadienyl, C6H7"}, "face": "Al₃Sc(111)", "about": "Part of a network of reactions for the thermal atomic layer deposition of Al3Sc on itself. The slab was cut from the crystal at rev-vdW-DF2's lattice (a = 4.094 Å), and is 7.3 Å thick, with its lowest 50% of atoms held and Al and Sc outermost. In rev-vdW-DF2 it had the lowest surface energy of 9 endings of 5 low-index faces that aren't polar, each in its smallest cell, at chemical potentials midway between those of the film's equilibria with its two neighbouring solids. In rev-vdW-DF2's tests of this slab with Cl, CO and an adatom, a finer k-mesh than the energies' moved an energy of adsorption by up to 0.03 eV (2.3%), a wider cell (where the site was the same) by 0.04 eV (2.8%), and more held layers by 0.11 eV (7.6%), where the percentages are of those energies' mean size.", "method": "Plane-wave PAW DFT in our DFT code. rev-vdW-DF2 made the structures and vibrations, from starts that learned potentials proposed, and r²SCAN+rVV10, optB88-vdW and RPBE are single points on those structures. optB88-vdW is close kin to rev-vdW-DF2, so their agreement shows little. RPBE has no dispersion, so it binds large fragments too weakly, to the slab and to each other. A star marks what is adsorbed. Energies are electronic, with no zero-point energy unless they say so. PET-MAD ran with D3 dispersion. The slab is Al84Sc28, with its lowest 56 atoms held, in a cell of 2.03 nm² by 30 Å, with a dipole correction. Its k-mesh is 2×2 shifted for structures and 2×2 shifted for energies, which are extrapolated from a Gaussian smearing of 0.2 eV. Each energy had a search for lower electronic states. rev-vdW-DF2's also tested for a magnet, and the other methods have spin only where it found one. But r²SCAN+rVV10, which favours magnets, was tried with spin on this layer in any case. In a bond or a structure the slab's atoms are marked (s) and the layer's (l), and z is from the slab's highest atom under the layer alone. Atoms count as bonded within 1.22 times the sum of their covalent radii plus 0.1 Å, and hollows of different stacking aren't told apart. Wavenumbers are with the slab held still, so by the reduced mass the stretch of a bond to one of its atoms is too low, by up to about half where that atom is much the lighter. The layer is held still too, so the stretch of a heavy atom's bond to one of its light atoms can be several times too low. The layer serves as the surface. Its atoms stay near their places in the lowest arrangement found in which all touch the slab, and none of the slab's moves by over about 1.8 Å. Each energy is taken against that layer alone. Whatever the equation names is added to the whole layer. Whether such a layer would form, or last at a process's temperature, isn't tested here. Each reactant and product is at its lowest found, in a cell of its own with the whole layer. But Sc(MeCp)3* was sought by landing the free molecule, so a lower form may lie behind a barrier. A path may pass through such a form, and the values still count from the given one.", "the_layer_alone_in_rev-vdW-DF2": {"copies_by_their_bonds": {"Sc to 3 Al": 14, "Sc to 1 Sc": 7}, "contacts_of_bonding_length_between_copies": {"Sc–Sc": 63}}, "search": "The learned potential PET-MAD began 32 scans, and refined the lowest. DFT tried 2 of its lowest paths, and a lower one may exist. Moves between sites are taken to be faster than the step.", "known_errors": ["Against 15 barriers of small molecules on Ru, Rh, Ir and NiAl, derived from measurements (three are those of functionals that match molecular beams, one of them RPBE), the mean absolute error was 0.41 eV (46% of the mean size) in rev-vdW-DF2, 0.50 (55%) in r²SCAN+rVV10, 0.35 (39%) in optB88-vdW and 0.16 (18%) in RPBE. On average rev-vdW-DF2 put the 7 from the gas 0.56 eV (77%) too low, the 5 splittings on the surface 0.29 eV (31%) too low and the 3 recombinations 0.28 eV (22%) too high. In rev-vdW-DF2, 29 differences between them of over 0.2 eV (0.87 on average) were 58% off, and 86% had the right sign. So rev-vdW-DF2 missed our pass mark (0.2 eV and 25%, with differences under 50% off and 85% right in sign). RPBE met it. Trends between faces are barely tested. No measured case had a halogen, a precursor or a large ligand, or was on Mo or a silicide.", "In all 26 whole reactions that were checked against tabulated enthalpies (of metal halides, carbonyls and RuO₄), all four methods put the way from the gaseous precursor to the film too far uphill, by a mean 1.6 to 1.9 eV a molecule (47% to 57% of the mean size). Their spread doesn't show this error, and how it's shared among the steps is unknown.", "That check is of clean faces. Among spectators only two values were checked, water's binding among O on Ru and CO's barrier to burning among O on Rh (with 0.44 of a layer, against the measured 0.5), and the mean absolute error was 0.18 eV (20% of the mean size) in rev-vdW-DF2, 0.33 (37%) in r²SCAN+rVV10, 0.18 (21%) in optB88-vdW and 0.27 (30%) in RPBE. These are too few for a pass.", "A lower arrangement may exist. A fragment that is no step's reactant has seldom had such a start.", "Of 161 random states and tops on covered faces, a search twice as long from another seed found one lower by over 0.1 eV for 29 (18%), by 1.12 eV at most, and only a higher one for 25. It found one for 1 of the 2 that had none.", "In 14 random cases with no spin in the narrower cells, VASP's r²SCAN+rVV10 gave the saddles' heights over their two ends within 0.008 eV of this program's on average (1.0% of their mean size), and 0.04 eV at worst."], "outcome": "On the lowest proposed path DFT found no saddle, and its start relaxed straight to the products. The top is no stationary point: DFT relaxed it with its reacting coordinates held where PET-MAD's path was highest, and with springs on any other bond within the adsorbate that was about to part.", "top_above_the_free_molecule_eV": {"covered": {"r²SCAN+rVV10": -4.34, "optB88-vdW": -4.13, "RPBE": -1.21, "signs": "agree"}}, "in_rev-vdW-DF2": {"apart": {}, "along_the_path": {"top": {"eV_against_the_top_on_the_structures_mesh": 0.0, "parting_Sc1–C11_Å": 3.88, "bonded": "Sc to 3 Sc; C to 1 Sc (×4); C to 2 Sc (×2); C to 3 Sc (×5); H to 2 Sc; H to 3 Sc"}, "after": {"eV_against_the_top_on_the_structures_mesh": -0.01, "parting_Sc1–C11_Å": 4.03, "bonded": "Sc to 3 Sc; C to 1 Sc (×4); C to 2 Sc (×2); C to 3 Sc (×5); H to 2 Sc; H to 3 Sc"}}, "at_the_top": {"bonds_to_the_slab_Å": {"Sc1–Sc(l)": [2.98, 3.36, 3.54], "C2–Sc(l)": [2.43], "C6–Sc(l)": [2.24, 2.5], "C7–Sc(l)": [2.32, 2.5, 2.73], "C9–Sc(l)": [2.29, 2.5, 2.58], "C11–Sc(l)": [2.25, 2.49, 2.53], "C13–Sc(l)": [2.29, 2.53, 2.78], "C22–Sc(l)": [2.63], "C24–Sc(l)": [2.63], "C33–Sc(l)": [2.44, 2.75], "H34–Sc(l)": [2.2, 2.23], "C35–Sc(l)": [2.37, 2.53, 2.63], "H36–Sc(l)": [2.05, 2.06, 2.13], "C37–Sc(l)": [2.3]}, "own_bonds_Å": {"C2–C6": 1.51, "C6–C7": 1.52, "C7–C9": 1.54, "C9–C11": 1.5, "C6–C13": 1.53, "C11–C13": 1.55, "Sc1–C19": 2.5, "C15–C19": 1.5, "Sc1–C20": 2.46, "C19–C20": 1.42, "Sc1–C22": 2.51, "C20–C22": 1.42, "Sc1–C24": 2.54, "C22–C24": 1.43, "Sc1–C26": 2.52, "C19–C26": 1.42, "C24–C26": 1.43, "Sc1–C32": 2.6, "C28–C32": 1.49, "Sc1–C33": 2.4, "C32–C33": 1.47, "C33–H34": 1.17, "Sc1–C35": 2.25, "C33–C35": 1.51, "C35–H36": 1.18, "Sc1–C37": 2.43, "C35–C37": 1.51, "Sc1–C39": 2.58, "C32–C39": 1.39, "C37–C39": 1.44}, "bader_charge_e": -4.54, "bader_charges_e": {"Sc1": 1.23, "C2": -0.09, "C6": -0.4, "C7": -0.56, "C9": -0.56, "C11": -0.57, "C13": -0.57, "C15": 0.04, "C19": -0.1, "C20": -0.15, "C22": -0.26, "C24": -0.27, "C26": -0.16, "C28": 0.03, "C32": -0.09, "C33": -0.51, "C35": -0.6, "C37": -0.4, "C39": -0.1}, "work_function_eV": {"the_layer_alone": 3.72, "with_it": 3.12}, "wavenumbers_cm-1": "49 61 78 82 97 106 109 121 125 151 153 160 166 201 204 227 229 238 242 263 275 281 289 292 317 319 328 338 355 390 399 403 495 558 568 581 597 599 615 616 625 632 678 688 692 698 739 778 789 808 809 812 826 839 849 851 893 928 931 932 960 963 984 984 1006 1014 1019 1020 1023 1043 1046 1084 1106 1109 1136 1142 1143 1179 1201 1219 1228 1231 1242 1277 1320 1322 1338 1360 1364 1370 1388 1419 1420 1426 1438 1449 1464 1473 1496 1922 2070 2681 2731 2732 2770 2825 2869 2878 2887 2905 2919 2936 2940 2940 2991 3015 3021 3097 3109 3119", "structure_Å": "Sc1 0.00 0.00 5.10; C2 4.57 -5.68 5.18; H3 5.63 -6.02 5.06; H4 4.48 -5.36 6.24; H5 3.90 -6.58 5.10; C6 4.19 -4.60 4.20; C7 5.08 -3.37 4.11; H8 5.93 -3.39 4.82; C9 4.16 -2.14 4.15; H10 4.43 -1.37 4.91; C11 2.73 -2.61 4.19; H12 2.11 -2.18 5.02; C13 2.72 -4.17 4.16; H14 2.11 -4.67 4.93; C15 0.48 -0.39 8.60; H16 0.71 -1.45 8.49; H17 1.00 -0.02 9.50; H18 -0.60 -0.29 8.79; C19 0.90 0.40 7.40; C20 0.32 1.61 6.93; H21 -0.56 2.10 7.35; C22 1.11 2.12 5.86; H23 0.97 3.11 5.42; C24 2.17 1.19 5.64; H25 3.06 1.32 4.99; C26 2.03 0.13 6.58; H27 2.71 -0.71 6.70; C28 -1.25 -3.10 6.77; H29 -1.49 -2.86 7.82; H30 -0.19 -3.40 6.72; H31 -1.85 -3.98 6.48; C32 -1.55 -1.95 5.86; C33 -1.19 -1.98 4.43; H34 -1.38 -3.01 3.91; C35 -1.75 -0.69 3.87; H36 -2.17 -0.62 2.77; C37 -2.43 0.03 4.99; H38 -2.30 1.15 5.06; C39 -2.22 -0.78 6.17; H40 -2.52 -0.49 7.17; Sc(l) 1.68 2.29 3.30; Sc(l) 0.71 -2.93 3.24; Sc(l) -0.40 0.23 2.15; Sc(l) 4.86 -6.69 3.00; Sc(l) 3.80 -3.66 2.20; Sc(l) 5.91 -1.33 2.92; Sc(l) 7.01 -4.23 2.38; Sc(l) 2.76 -0.73 2.51; Sc(l) 1.62 -6.01 2.40; Sc(l) -2.83 -2.50 2.29; Sc(l) -3.82 0.63 3.26"}}, "notes": ["Sc(MeCp)3* has no energy on this layer, as no state was found in which both stay whole.", "The clean face's top is no saddle.", "The two faces' tops are bound in unlike ways, so their difference includes a change of path."], "doubts": ["Some of these results are doubtful; see the notes after them."], "notes_on_the_results": {"doubts": ["The layer alone has a moment in r²SCAN+rVV10 that differs from rev-vdW-DF2's by over 2 μB, so that energy may include the slab's own magnetism."]}, "run_times": ["a search for a fragment's layers with the learned potential PET-MAD (147 atoms): 5,693 s on 16 vCPUs (Intel Xeon).", "anneals by molecular dynamics, and relaxations with a learned potential, and not DFT (133 atoms): 142 s on one shared H100.", "relaxations with a learned potential, and not DFT (133 atoms): 1 s on one shared H100.", "rev-vdW-DF2 relaxation of a slab in our DFT code, 5 runs (133 atoms): 175 to 1,219 s each on 16 vCPUs (AMD EPYC, Intel Xeon).", "rev-vdW-DF2 single point on a slab in our DFT code, with a search for lower electronic states, 4 runs (133 to 173 atoms): 47 to 1,761 s each on 16 vCPUs (AMD EPYC, Intel Xeon).", "a search for a fragment's poses with the learned potential PET-MAD (173 atoms): 4,151 s on 16 vCPUs (AMD EPYC).", "a search for a step's saddles with the learned potential PET-MAD (173 atoms): 3,086 s on 16 vCPUs (Intel Xeon).", "rev-vdW-DF2 search for a saddle and its ends in our DFT code, with the learned potential PET-MAD choosing the steps (173 atoms): 3,285 s on 16 vCPUs (AMD EPYC).", "r²SCAN+rVV10 single point on a slab in our DFT code, with a search for lower electronic states, 4 runs (133 to 173 atoms): 200 to 4,574 s each on 16 vCPUs (AMD EPYC, Intel Xeon).", "optB88-vdW single point on a slab in our DFT code, with a search for lower electronic states, 2 runs (133 to 173 atoms): 69 to 179 s each on 16 vCPUs (AMD EPYC, Intel Xeon).", "RPBE single point on a slab in our DFT code, with a search for lower electronic states, 2 runs (133 to 173 atoms): 69 to 599 s each on 16 vCPUs (AMD EPYC, Intel Xeon).", "rev-vdW-DF2 force constants of an adsorbate by finite differences in our DFT code, 7 runs (173 atoms): 967 to 3,241 s each on 16 vCPUs (AMD EPYC, Intel Xeon)."]}